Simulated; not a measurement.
{"formula": "Rb2TeSe2", "space_group": "Cmc2_1", "property": "spin–orbit splittings at the band edges", "method": {"name": "r²SCAN with spin–orbit coupling", "program": "dft", "known_error": "In our tests on 11 semiconductors with no atom heavier than tellurium, r²SCAN's split-off energies were typically 5% under the measured ones (in Carrier and Wei, arXiv:cond-mat/0403409), while its gaps are usually too narrow, and its spin splittings have had only one test against measurement (Sakano et al., arXiv:1205.3005)."}, "notes": ["The bands, and so the gap, were made self-consistent with spin–orbit coupling, with no atom moved.", "Coordinates of k are in the reciprocal axes of the conventional cell.", "The remaining notes are on the crystal's structure and ground state.", "Without spin–orbit coupling, a narrow gap in r²SCAN+rVV10 of a compound of Sb, Te, Hg or Tl can be too wide as well as too narrow."], "values": {"r²SCAN_gap_without_the_coupling_eV": 1.04, "r²SCAN_gap_with_the_coupling_eV": 0.99, "valence_top_at": "near k = (0, 1, 0.21)", "conduction_bottom_at": "near k = (0.02, 1, 0)", "valence_spin_splitting_meV": 0, "conduction_spin_splitting_meV": 20, "conduction_spin_splitting_coefficient_α_eV_Å": 0.61}, "structure": {"cell": {"a": 7.917, "b": 10.927, "c": 7.972}, "sites": [["Rb", "4a", 0, 0.0767, 0], ["Rb", "4a", 0, 0.3996, 0.2], ["Te", "4a", 0, 0.279, 0.6419], ["Se", "8b", 0.2544, 0.1609, 0.3386]], "relaxed_in": "r²SCAN+rVV10", "starting_structure": "a calculated one from the Materials Cloud three-dimensional crystals database, as copied in the data set Massive Atomic Diversity"}, "ground_state": {"method": "r²SCAN+rVV10", "program": "dft", "energy_above_hull_meV_per_atom": 0, "magnetic_order": "none"}, "notes_on_the_results": {"notes": ["Without the coupling, neither edge is a threefold level that lies clear of the other bands, so no split-off energy is given.", "Spins at the valence edge: the band's two branches lie within 1 meV of each other. The edge lies 0.164 Å⁻¹ from the zone-boundary point k = (0, 1, 0), where time reversal makes them meet, and 72 meV higher than the band there. That is more than the splitting, so the edge has been moved by something else, and no linear coefficient describes it. Close to that point the band's branches part by 2αk, with α of 0.06 eV Å along [1 0 0], under 0.05 along [0 1 0], and next to nothing at right angles to both, which doesn't count as the edge's.", "Spins at the conduction edge: the band's two branches lie 20 meV apart. The edge lies 0.017 Å⁻¹ from the zone-boundary point k = (0, 1, 0), where time reversal makes them meet, and 5.5 meV lower than the band there. Near that point they part by 2αk, with a linear coefficient α of 0.61 eV Å along [1 0 0] and next to nothing across it. The spins keep mostly to one axis, along [0 1 0]. Their component along it makes up 100% of their squared length, with each direction of k weighted by its splitting squared. Rashba's pattern makes up 55% of the spins' squared length, with the same weights."]}, "run_times": {"this_property": ["r²SCAN single point, 2 runs (10 atoms): 19 s (128 k-points) and 21 s (32 k-points) on 4 vCPUs (Intel Xeon).", "r²SCAN single point with band energies, 2 runs (10 atoms, 32 k-points): 10 s (bands at 53 k-points) and 10 s (bands at 40 k-points) on 16 vCPUs (Intel Xeon).", "r²SCAN+SOC single point with band energies (10 atoms, 32 k-points, with a search for the band edges over many further k-points): 63 s on 16 vCPUs (AMD EPYC).", "Together these used 25 vCPU-minutes."]}}